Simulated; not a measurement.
{"material": "amorphous SiO₂/largely crystalline HfO₂ with an oxide layer of 75% Gd and 25% V", "family": "dipole layers between amorphous silica and largely crystalline hafnia", "design": {"dopant": "V", "codopant": "Gd", "share": 75}, "added_cations_1e14_per_cm2": {"Gd": 5.44, "V": 1.81}, "method": "Learned potentials made this structure. NEP89 quenched the two films, and PET-MAD relaxed them, and then, with every mass set to 25 u, melted the middle of the stack at 5000 K, held it at 3200 K for 4.5 ps, cooled it to 1400 K in 9 ps and then to 100 K, and relaxed it. r²SCAN in VASP at 420 eV (PAW, Γ point, dipole correction) then relaxed it for up to 12 steps, towards 0.12 eV/Å. Atoms tagged 0 stayed where the potentials put them, and those tagged 2 moved as one body. A threshold shift is the vacuum step of a blank, which is the same stack with a layer of HfO₂, less this stack's. The learned potential is poor for open 4f shells, so it melted Y in place of Gd, and only the DFT relaxation tells the two apart. There Gd is trivalent, with its 4f electrons held in the core, so their levels are left out of the gap. Our DFT code has no PAW file of Eu, Gd or Yb with 4f in the core, so VASP calculated these cells. The undoped ones are our DFT code's.", "check_against_measurements": "This method missed its check: for six elements, differences between mean shifts were 0.32 V off, where 0.25 was allowed and predicting no change gives 0.44. That supports a large change's direction, and not its size. The other quantities are unchecked. Measured with Gd alone, in other stacks: about −0.35 V from a cap of unknown dose, though +0.11 V without the gate's silicon overlayer (Caraveo-Frescas et al., Applied Physics Letters, 2012). No measured shift was compared for V.", "limits": "There is no silicon channel, gate metal or fixed charge, and the layer was put at the interface by hand. The potentials have no explicit long-range electrostatics. PET-MAD's energies favour large dipoles more than r²SCAN's do, so it probably exaggerates differences between layers. The slab's free faces can set its gap. The melt's height is fixed by an assumed volume for each oxide, which the added thickness mostly repeats.", "note": "This is one small glass. Its step scatters from glass to glass by 0.6 to 1.2 V, depending on the layer, so only the mean of many is a prediction. A state's shares are of its weight inside VASP's PAW spheres, and another division would give other shares.", "zero_of_the_shifts": "The blank only adds HfO₂ to HfO₂, which should shift nothing, yet its vacuum step lies 0.26 ± 0.05 V from that of the stack with no layer, for an unknown cause. So the zero of these shifts is unsure by about that much, and those from the blank were mostly more negative than the measured ones.", "threshold_shift_of_all_cells_V": {"mean": -0.349, "standard_error": 0.066, "cells": 128, "mean_from_the_stack_with_no_layer": -0.084}, "r2SCAN": {"vacuum_step_hafnia_less_silica_eV": -2.24, "slab_gap_eV": 2.616, "highest_filled_state_shares": {"Si": 0.0, "O": 0.97, "Hf": 0.0, "Gd": 0.02, "V": 0.0}, "lowest_empty_state_shares": {"Si": 0.0, "O": 0.16, "Hf": 0.04, "Gd": 0.04, "V": 0.77}, "threshold_shift_V": 0.639, "largest_force_left_eV_per_angstrom": 0.267, "dopants": {"Gd": {"effective_coordination_number": 5.43, "oxygen_bond_angstrom": 2.296, "share_of_its_oxygens_on_Si": 0.44, "share_of_its_oxygens_on_Hf": 0.52}, "V": {"effective_coordination_number": 3.87, "oxygen_bond_angstrom": 1.715, "share_of_its_oxygens_on_Si": 0.38, "share_of_its_oxygens_on_Hf": 0.25}}, "Si_O_Si_bridges": 41, "oxygens_on_one_Si": 14, "O_O_bonds": 0}, "structure_from_the_learned_potentials": {"cell_angstrom": [10.5, 10.5, 29.0], "elements": "Si Si Si Si O Si O O O O O O O O Si O Si O O O O Si Si O Si O Si Si O Si O Si O O Si O O Si Si O Si O O O Si O Si O O O O O O O O Si O O O Si O O O O O O Si O O O Si O O O O Hf Hf Hf O O Hf O Hf O Hf O O Hf O O Hf Hf O O Hf Hf O O Hf Hf O O O O Hf O O Hf O Hf O O Hf O O O O O O O Hf O O O O Hf Hf O O O O O Hf Hf O O O O O O O O Hf Hf O O O O O Gd Gd O O O Gd V O Gd O O O O O V Gd Gd", "tags": "1011010101001010100110011001000000101001000111001101111100101101010111101222222221111221111221211111112211122121212122121112112122111222121222221111111111111111111111", "positions_angstrom": [[5.794, 8.535, 12.886], [0.029, 0.477, 6.011], [4.165, 1.241, 10.889], [1.323, 1.091, 9.663], [0.359, 4.674, 5.372], [9.137, 2.475, 10.843], [9.82, 3.483, 7.394], [8.265, 1.179, 11.393], [0.684, 6.24, 7.581], [6.331, 7.224, 13.627], [0.181, 1.954, 5.359], [3.672, 9.9, 7.663], [0.592, 5.202, 9.981], [10.15, 7.222, 5.383], [4.413, 3.857, 9.318], [7.643, 7.976, 5.46], [10.317, 6.159, 8.948], [6.54, 6.491, 7.259], [8.519, 3.264, 5.091], [4.841, 0.023, 9.976], [1.628, 8.339, 12.041], [5.299, 6.483, 8.27], [2.772, 0.63, 7.062], [5.521, 2.308, 15.212], [4.916, 8.842, 15.603], [7.267, 3.893, 7.313], [9.726, 9.904, 8.532], [1.998, 5.001, 10.798], [4.418, 3.445, 7.762], [9.18, 8.419, 5.887], [9.658, 9.838, 5.211], [4.358, 3.107, 6.192], [4.987, 6.878, 5.18], [2.139, 1.494, 8.29], [1.393, 2.944, 15.428], [1.559, 10.446, 6.219], [4.401, 8.264, 12.051], [0.732, 6.16, 5.951], [6.57, 6.749, 5.67], [5.244, 8.02, 8.877], [3.713, 6.039, 5.843], [9.44, 8.628, 7.506], [3.912, 6.239, 7.447], [4.856, 2.599, 10.249], [4.244, 9.305, 9.072], [2.89, 6.359, 10.946], [8.556, 4.02, 8.268], [9.779, 0.637, 7.455], [5.276, 9.54, 14.144], [9.475, 9.404, 11.915], [2.232, 6.563, 5.45], [0.106, 2.001, 10.235], [5.318, 5.255, 9.368], [2.523, 1.077, 10.738], [8.342, 3.117, 9.57], [8.148, 10.085, 11.175], [7.074, 5.351, 5.02], [8.817, 5.601, 8.591], [9.23, 3.531, 12.017], [9.993, 3.36, 5.782], [7.482, 3.991, 16.369], [4.151, 7.406, 15.482], [3.708, 4.437, 5.495], [0.603, 10.116, 9.387], [3.584, 1.677, 6.103], [1.617, 4.51, 12.257], [7.146, 3.866, 5.688], [2.895, 4.099, 9.812], [2.972, 8.718, 9.88], [8.448, 9.863, 9.571], [3.036, 7.914, 11.272], [5.812, 2.971, 5.458], [0.767, 2.806, 20.079], [0.784, 6.66, 23.927], [7.787, 6.66, 23.92], [4.287, 0.041, 22.449], [6.036, 2.706, 23.55], [7.786, 0.043, 22.451], [6.036, 4.176, 22.157], [9.538, 6.705, 21.964], [9.535, 2.706, 23.557], [7.725, 8.007, 19.459], [4.053, 9.749, 18.423], [5.919, 0.101, 18.402], [0.82, 9.563, 18.799], [6.037, 6.704, 21.964], [9.537, 4.177, 22.166], [4.315, 4.35, 18.503], [2.413, 8.405, 18.263], [4.255, 5.599, 20.241], [9.896, 7.548, 16.024], [7.787, 5.291, 22.447], [7.782, 3.854, 23.977], [0.857, 5.576, 20.229], [0.787, 5.293, 22.453], [7.956, 4.329, 18.536], [2.549, 5.708, 18.194], [2.639, 3.195, 18.421], [0.812, 4.211, 18.585], [2.619, 1.821, 19.917], [9.591, 5.543, 18.336], [9.464, 9.455, 15.665], [2.533, 1.457, 21.967], [2.535, 9.429, 22.166], [9.507, 1.648, 19.809], [0.685, 0.301, 20.377], [2.401, 0.432, 18.454], [0.784, 0.044, 22.453], [6.038, 1.454, 21.967], [6.124, 6.868, 19.888], [2.532, 6.708, 21.969], [4.353, 1.188, 12.477], [4.286, 5.292, 22.448], [8.327, 6.548, 15.826], [4.288, 6.658, 23.923], [6.225, 8.451, 16.532], [9.535, 9.428, 22.161], [4.287, 3.851, 23.975], [4.217, 0.294, 20.296], [6.037, 9.426, 22.16], [6.07, 1.532, 19.853], [7.853, 0.348, 20.262], [4.578, 4.81, 16.546], [0.786, 1.411, 23.928], [7.732, 2.856, 19.901], [9.56, 6.949, 19.796], [2.536, 2.705, 23.553], [9.768, 0.336, 18.16], [7.785, 9.102, 23.977], [0.783, 9.103, 23.978], [0.769, 8.094, 20.197], [9.94, 8.148, 18.014], [2.558, 6.964, 19.775], [2.535, 7.956, 23.554], [4.287, 9.1, 23.977], [0.786, 3.854, 23.98], [1.598, 1.36, 15.787], [7.786, 1.411, 23.926], [4.536, 8.067, 19.534], [4.285, 1.409, 23.922], [2.536, 4.178, 22.164], [9.536, 1.457, 21.97], [6.036, 7.954, 23.55], [9.535, 7.955, 23.55], [1.148, 4.106, 16.555], [4.455, 2.832, 20.056], [9.903, 6.814, 12.458], [2.737, 3.41, 14.676], [7.681, 1.198, 16.511], [7.774, 9.583, 17.822], [2.711, 5.673, 15.832], [5.904, 2.814, 18.051], [6.229, 5.558, 18.374], [10.243, 7.56, 9.85], [3.761, 1.294, 14.492], [6.602, 2.529, 16.446], [7.898, 5.56, 20.32], [6.233, 6.232, 15.649], [10.432, 2.905, 14.674], [9.594, 3.012, 18.181], [6.865, 9.351, 11.888], [0.787, 6.518, 15.096], [4.066, 10.029, 16.325], [10.465, 8.035, 11.541], [10.333, 4.713, 13.322], [9.854, 1.034, 15.948]]}, "structure_after_r2SCAN": {"cell_angstrom": [10.5, 10.5, 29.0], "elements": "Si Si Si Si O Si O O O O O O O O Si O Si O O O O Si Si O Si O Si Si O Si O Si O O Si O O Si Si O Si O O O Si O Si O O O O O O O O Si O O O Si O O O O O O Si O O O Si O O O O Hf Hf Hf O O Hf O Hf O Hf O O Hf O O Hf Hf O O Hf Hf O O Hf Hf O O O O Hf O O Hf O Hf O O Hf O O O O O O O Hf O O O O Hf Hf O O O O O Hf Hf O O O O O O O O Hf Hf O O O O O Gd Gd O O O Gd V O Gd O O O O O V Gd Gd", "tags": "1011010101001010100110011001000000101001000111001101111100101101010111101222222221111221111221211111112211122121212122121112112122111222121222221111111111111111111111", "positions_angstrom": [[6.017, 8.318, 12.584], [0.029, 0.477, 6.011], [4.272, 1.215, 10.774], [1.365, 1.088, 9.684], [0.359, 4.674, 5.372], [9.168, 2.457, 10.852], [9.82, 3.483, 7.394], [8.318, 1.133, 11.386], [0.684, 6.24, 7.581], [6.698, 6.992, 13.176], [0.181, 1.954, 5.359], [3.672, 9.9, 7.663], [0.574, 5.138, 9.985], [10.15, 7.222, 5.383], [4.419, 3.877, 9.311], [7.643, 7.976, 5.46], [10.334, 6.129, 8.951], [6.54, 6.491, 7.259], [8.519, 3.264, 5.091], [4.96, 0.069, 9.811], [1.706, 8.466, 12.045], [5.299, 6.483, 8.27], [2.772, 0.63, 7.062], [6.442, 2.12, 14.681], [5.697, 8.612, 15.353], [7.267, 3.893, 7.313], [9.726, 9.904, 8.532], [1.989, 5.009, 10.809], [4.418, 3.445, 7.762], [9.18, 8.419, 5.887], [9.658, 9.838, 5.211], [4.358, 3.107, 6.192], [4.987, 6.878, 5.18], [2.139, 1.494, 8.29], [2.09, 2.733, 14.905], [1.559, 10.446, 6.219], [4.466, 8.11, 12.057], [0.732, 6.16, 5.951], [6.57, 6.749, 5.67], [5.262, 8.01, 8.874], [3.713, 6.039, 5.843], [9.44, 8.628, 7.506], [3.912, 6.239, 7.447], [4.898, 2.635, 10.238], [4.302, 9.317, 9.029], [2.796, 6.425, 10.864], [8.556, 4.02, 8.268], [9.779, 0.637, 7.455], [5.85, 9.344, 13.894], [9.473, 9.353, 11.892], [2.232, 6.563, 5.45], [0.162, 2.003, 10.288], [5.324, 5.268, 9.377], [2.617, 1.085, 10.713], [8.383, 3.117, 9.583], [8.198, 10.053, 11.088], [7.074, 5.351, 5.02], [8.817, 5.601, 8.591], [9.211, 3.476, 12.071], [9.993, 3.36, 5.782], [8.406, 3.789, 15.886], [4.918, 7.202, 15.264], [3.708, 4.437, 5.495], [0.599, 10.126, 9.413], [3.584, 1.677, 6.103], [1.699, 4.578, 12.31], [7.146, 3.866, 5.688], [2.911, 4.118, 9.834], [3.056, 8.808, 9.916], [8.441, 9.891, 9.497], [3.068, 7.942, 11.264], [5.812, 2.971, 5.458], [1.684, 2.67, 19.552], [1.688, 6.503, 23.403], [8.691, 6.502, 23.396], [5.191, -0.116, 21.925], [6.94, 2.548, 23.026], [8.69, -0.114, 21.927], [6.94, 4.019, 21.633], [10.442, 6.547, 21.44], [10.439, 2.548, 23.032], [8.57, 7.816, 19.05], [4.943, 9.575, 18.105], [6.783, -0.036, 17.968], [1.712, 9.412, 18.363], [6.942, 6.546, 21.44], [10.441, 4.019, 21.641], [5.167, 4.185, 17.945], [3.307, 8.258, 17.876], [5.145, 5.409, 19.72], [10.586, 7.133, 15.823], [8.691, 5.134, 21.922], [8.686, 3.696, 23.453], [1.682, 5.412, 19.687], [1.691, 5.136, 21.928], [8.851, 4.188, 18.0], [3.413, 5.524, 17.681], [3.495, 3.024, 17.847], [1.723, 4.076, 18.038], [3.5, 1.699, 19.406], [10.43, 5.55, 17.655], [10.118, 9.014, 15.39], [3.437, 1.299, 21.443], [3.439, 9.272, 21.642], [10.415, 1.527, 19.296], [1.551, 0.162, 19.889], [3.298, 0.272, 18.034], [1.688, -0.114, 21.928], [6.942, 1.296, 21.442], [7.002, 6.66, 19.376], [3.436, 6.55, 21.444], [4.634, 0.941, 12.297], [5.19, 5.134, 21.924], [9.204, 6.071, 14.986], [5.192, 6.501, 23.398], [7.078, 8.206, 16.157], [10.439, 9.27, 21.636], [5.191, 3.694, 23.451], [5.121, 0.175, 19.849], [6.941, 9.268, 21.636], [6.956, 1.415, 19.348], [8.774, 0.206, 19.724], [5.404, 4.561, 16.009], [1.69, 1.253, 23.403], [8.594, 2.698, 19.352], [10.454, 6.808, 19.324], [3.44, 2.548, 23.028], [10.719, 0.252, 17.653], [8.689, 8.944, 23.453], [1.687, 8.946, 23.454], [1.675, 7.926, 19.757], [10.747, 8.089, 17.712], [3.439, 6.781, 19.269], [3.439, 7.798, 23.03], [5.191, 8.943, 23.452], [1.69, 3.696, 23.456], [2.364, 1.171, 15.375], [8.69, 1.253, 23.402], [5.425, 7.87, 19.128], [5.189, 1.252, 23.397], [3.44, 4.02, 21.639], [10.44, 1.299, 21.446], [6.941, 7.796, 23.026], [10.439, 7.797, 23.026], [1.854, 3.963, 15.986], [5.322, 2.69, 19.512], [10.131, 6.742, 12.39], [3.478, 3.175, 14.215], [8.579, 0.995, 16.049], [8.682, 9.436, 17.432], [3.508, 5.409, 15.145], [6.745, 2.64, 17.52], [7.1, 5.393, 17.818], [10.326, 7.553, 9.825], [4.524, 1.049, 14.341], [7.496, 2.324, 15.946], [8.813, 5.365, 19.782], [7.0, 5.996, 15.158], [11.108, 2.576, 14.234], [10.482, 2.969, 17.769], [6.892, 9.209, 11.523], [1.64, 6.574, 14.932], [4.92, 9.839, 16.086], [10.563, 8.037, 11.51], [10.35, 4.59, 13.43], [10.682, 0.601, 15.34]]}, "run_times": ["melt and quench of 2 cells with the learned potential PET-MAD, 64 runs (166 atoms): 2,123 to 7,068 s each on 4 vCPUs (AMD EPYC, Intel Xeon).", "r²SCAN relaxation in VASP, 128 runs (166 atoms): 1,186 to 7,533 s each on 16 vCPUs (AMD EPYC, Intel Xeon).", "HSE06 single point in VASP, 4 runs (166 atoms): 1,596 to 2,105 s each on 16 vCPUs (AMD EPYC)."]}